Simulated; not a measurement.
{"formula": "VMoAu", "space_group": "C2/m", "property": "Bader charges", "method": {"name": "r²SCAN, with Bader's analysis of the density", "program": "our DFT code", "known_error": "In our tests on over 100 crystals, our DFT code's and VASP's mean charges of an element differed by 0.01 e in the median, and by about 0.3 e at most, in perchlorates, where our DFT code's match a calculation with all the electrons."}, "notes": ["A Bader charge is not an oxidation state: in a salt it's usually smaller, and in an alloy it also counts how the atoms share the space.", "Our own script averages the atoms' charges, and gives any maximum of the density on a bond between two like atoms of a non-metal or metalloid to those atoms.", "Electrons between the atoms, as in an electride, count as an atom's unless the density has a maximum there.", "The values leave out spin–orbit coupling.", "The remaining notes are on the crystal's structure and ground state.", "A non-collinear magnetic order, of which none was calculated, may be lower."], "caution": "The crystal's structure or ground state is in some doubt; see the notes after the results.", "values": {"mean_charges_e": {"V": 0.68, "Mo": -0.24, "Au": -0.43}, "mean_basin_volumes_Å3": {"V": 11.9, "Mo": 16.7, "Au": 18.6}}, "structure": {"cell": {"a": 4.449, "b": 3.187, "c": 13.39, "beta": 94.81}, "sites": [["V", "4i", 0.189, 0, 0.2592], ["Mo", "4i", 0.2711, 0, 0.5829], ["Au", "4i", 0.2845, 0, 0.906]], "relaxed_in": "r²SCAN", "starting_structure": "a calculated one from the Alexandria database"}, "ground_state": {"method": "r²SCAN", "program": "our DFT code", "energy_above_hull_meV_per_atom": 109, "magnetic_order": "antiferromagnetic"}, "notes_on_the_results": {"notes": ["The remaining notes are on the crystal's structure and ground state.", "Only some starts reach its moments, and DFT often gives such a metal moments that the real one lacks, so this one's may not be real."]}, "run_times": {"this_property": ["Our DFT code, r²SCAN single point with Bader charges (12 atoms, 486 k-points, spin-polarised): 50 s on 16 vCPUs (AMD EPYC)."]}}